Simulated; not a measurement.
{"formula": "Ni12AlB5", "space_group": "Immm", "property": "relaxed structure and formation energy", "method": {"name": "r²SCAN", "program": "dft", "known_error": "On alloys and other crystals with few anions or none in our tests, it missed measured formation enthalpies by 0.05 eV per atom and volumes by 1.5% on average. Its competing phases and elements may have used any of our builds. Put on one zero, their energies agreed within 0.13 meV per atom in nine of ten, but about one magnetic run in fifty ended in another state."}, "notes": ["A learned potential took the relaxation's first steps, and DFT finished it. No distortion of lower symmetry was looked for, except any that an order of spins or orbitals brings, so the crystal may be unstable against one.", "The hull is built from a list of measured and predicted phases of these elements, in the same method. Most of those were relaxed by a learned potential and then loosely by DFT, which in a few left the potential's cell as it was.", "In our tests the cohesive energies of 22 transition metals missed by 0.4 eV per atom on average, and a compound carries its elements' errors in proportion.", "The states at the Fermi level are averaged over about 0.1 eV.", "A label such as Ni1 counts that element's sites, in the structure's order.", "The formation energy is relative to ferromagnetic fcc Ni, fcc Al and α-rhombohedral B.", "Our list of phases has no other structure of this formula, so none was compared."], "structure": {"cell": {"a": 6.622, "b": 6.647, "c": 7.477}, "sites": [["Ni", "8l", 0, 0.186, 0.2741], ["Ni", "8m", 0.3118, 0, 0.1759], ["Ni", "8n", 0.2148, 0.3161, 0], ["Al", "2a", 0, 0, 0], ["B", "2c", 0.5, 0.5, 0], ["B", "4h", 0, 0.3496, 0.5], ["B", "4j", 0.5, 0, 0.3811]], "relaxed_in": "r²SCAN", "before_relaxation": {"source": "a calculated one from the Alexandria database", "space_group": "Immm", "cell": {"a": 6.696, "b": 6.731, "c": 7.526}, "sites": [["Ni", "8l", 0, 0.1857, 0.2749], ["Ni", "8m", 0.3118, 0, 0.1765], ["Ni", "8n", 0.2151, 0.3163, 0], ["Al", "2a", 0, 0, 0], ["B", "2c", 0.5, 0.5, 0], ["B", "4h", 0, 0.3511, 0.5], ["B", "4j", 0.5, 0, 0.3822]]}}, "values": {"formation_energy_eV_per_atom": -0.293, "energy_above_hull_meV_per_atom": 52, "cohesive_energy_eV_per_atom": 5.31, "band_gap_eV": 0.0, "states_at_fermi_level_per_eV_per_atom": 0.42, "unenhanced_sommerfeld_coefficient_mJ_per_K2_per_mol_of_atoms": 0.99, "density_g_per_cm3": 7.92, "volume_Å3_per_atom": 9.14, "magnetic_order": "none", "dimensions_of_bonding": 3, "is_polar": false, "nearest_neighbours_Å": {"B–B": 1.78, "Ni–B": 1.98, "Ni–Al": 2.39}, "neighbours": {"Ni1": "3 B (1 at 2.01, 1 at 2.09 and 1 at 2.39 Å, the nearest two 69° apart), 1 Al at 2.39 Å and 9 Ni at 2.46 to 2.64 Å", "Ni2": "3 B (1 at 1.98 and 2 at 2.07 Å), 1 Al at 2.45 Å and 10 Ni at 2.46 to 2.72 Å", "Ni3": "4 B (2 at 2.08, 1 at 2.19 and 1 at 2.25 Å), 9 Ni at 2.44 to 2.72 Å and 1 Al at 2.54 Å", "Al": "12 Ni (4 at 2.39, 4 at 2.45 and 4 at 2.54 Å) [icosahedron]", "B1": "8 Ni (4 at 2.09 and 4 at 2.25 Å) and 2 B at 2.32 Å", "B2": "2 B at 2.00 and 2.32 Å and 8 Ni (2 at 2.01, 4 at 2.07 and 2 at 2.19 Å)", "B3": "1 B at 1.78 Å and 8 Ni (2 at 1.98, 4 at 2.08 and 2 at 2.39 Å)"}, "lowest_mixture_of_other_formulas": [{"formula": "Ni20Al3B6", "space_group": "Fm-3m", "share_of_atoms": 0.537, "formation_energy_eV_per_atom": -0.395, "structure_is_from": "the Materials Project"}, {"formula": "Ni2B", "space_group": "I4/mcm", "share_of_atoms": 0.333, "formation_energy_eV_per_atom": -0.288, "structure_is_from": "the Materials Project"}, {"formula": "Ni4B3", "space_group": "Pnma", "share_of_atoms": 0.13, "formation_energy_eV_per_atom": -0.283, "structure_is_from": "the Materials Project"}], "energy_above_that_mixture_meV_per_atom": 52}, "notes_on_the_results": {"notes": ["The relaxed crystal is itself among the listed phases, one from Alexandria.", "No lower state came from starting with parallel or opposed spins."]}, "run_times": {"relaxation_and_ground_state": ["The learned potential PET-OMat, first guess at the structure, which DFT may not use (18 atoms): 8 s on 4 vCPUs (Intel Xeon).", "r²SCAN single point, 2 runs (18 atoms): 16 s (192 k-points, light settings) and 25 s (4×4×4 k-mesh, spin-polarised) on 4 vCPUs (AMD EPYC).", "r²SCAN single point, 9 runs: from 10 s (18 atoms, 192 k-points, spin-polarised, light settings) to 24 s (36 atoms, 96 k-points, spin-polarised, light settings) on 16 vCPUs (AMD EPYC), summing to 2.2 min.", "r²SCAN relaxation (18 atoms, 6×6×6 k-mesh, 5 steps): 13 s on 16 vCPUs (AMD EPYC).", "r²SCAN single point with band energies (18 atoms, 288 k-points, bands at 244 k-points): 20 s on 16 vCPUs (AMD EPYC).", "Together these used 47 vCPU-minutes."]}}